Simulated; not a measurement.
{"formula": "NiPtF2", "space_group": "R-3m", "property": "magnetic ground state among collinear orders", "method": {"name": "r²SCAN+rVV10", "program": "dft", "known_error": "On oxides and halides that come out as metals without a U in our tests, it told rightly whether a magnet has a net moment or is an antiferromagnet in 25 of 44, and gave moments to 32 of 38 that have no magnetic order. Its competing phases and elements may have used any of our builds. Put on one zero, their energies agreed within 0.13 meV per atom in nine of ten, but about one magnetic run in fifty ended in another state."}, "notes": ["The moments are spins alone, and a site's is that within a sphere whose radius is about 0.4 of its atom's shortest bond.", "The values with spin–orbit coupling rest on a further run, with no atom moved and the spins started along c. All the others leave it out.", "Moments that are too large can reverse the polarisation's sign, as they do in iron.", "In our tests, without rVV10, r²SCAN made most magnetic metals' net moments too large, a few by over half. A weak moment can be several times too large, and even a large one may not be real.", "Without a U, r²SCAN+rVV10 can turn an insulating oxide or halide with moments into a metal.", "The magnetic orders were compared without spin–orbit coupling, which is strong on Pt, and can change which is lowest."], "caution": "Some of these results are doubtful; see the notes after them.", "structure": {"cell": {"a": 2.75, "c": 25.954}, "sites": [["Ni", "3a", 0, 0, 0], ["Pt", "3b", 0, 0, 0.5], ["F", "6c", 0, 0, 0.3776]], "relaxed_in": "r²SCAN+rVV10", "starting_structure": "a calculated one from the Alexandria database"}, "values": {"magnetic_order": "ferromagnetic", "kind_of_order_is_decided_in_this_method": false, "net_moment_μB_per_formula_unit": 2.5, "magnetisation_T": 0.51, "site_moments_μB": {"Ni": 1.67, "Pt": 0.5, "F": 0.14}, "spin_polarisation_at_fermi_level_percent": -61, "with_spin_orbit": {"sizes_of_spin_moments_μB": {"Ni": 1.67, "Pt": 0.4}, "net_spin_moment_μB_per_formula_unit": 2.4}, "without_it_on_the_same_k_points": {"sizes_of_spin_moments_μB": {"Ni": 1.67, "Pt": 0.5}, "net_spin_moment_μB_per_formula_unit": 2.5}, "list_of_orders": [{"order": "parallel spins", "energy_meV_per_magnetic_atom": 0}, {"order": "spins opposed in none of the Ni–Ni pairs at 2.75 Å, none of the Pt–Pt pairs at 2.75 Å and half of the Ni–Pt pairs at 4.61 Å", "energy_meV_per_magnetic_atom": 0.4}, {"order": "Ni opposed to Pt (spins opposed in none of the Ni–Ni pairs at 2.75 Å, none of the Pt–Pt pairs at 2.75 Å and all of the Ni–Pt pairs at 4.61 Å) (0.6 μB on Pt)", "energy_meV_per_magnetic_atom": 0.9}]}, "ground_state": {"method": "r²SCAN+rVV10", "program": "dft", "energy_above_hull_meV_per_atom": 527}, "notes_on_the_results": {"notes": ["By their coarse meshes of k-points, the list's energies can be several meV off.", "The polarisation is averaged over about 0.1 eV, and is negative since it favours the minority spin.", "The magnetic order is undecided, since the lowest states are too close to rank with confidence. One of them has opposed spins and no net moment, and the values are for another.", "This is the lowest state found from 11 collinear starts. The list's distances and energies, per Ni or Pt atom, are from rougher runs with fewer k-points, on the structure relaxed from parallel spins. With the two compared states relaxed and with the full k-points, the best other state lies 0.3 meV per Ni or Pt atom higher. The list leaves out further states, from +4.7 up."]}}